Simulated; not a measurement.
{"formula": "BaZn2P2", "space_group": "I4/mmm", "property": "lattice thermal conductivity", "of": {"temperature_K": 600}, "method": {"name": "the phonons' Boltzmann equation with three-phonon, four-phonon and isotope scattering, and wave-like tunnelling between branches, on forces from r²SCAN", "program": "The DFT code, phono3py 4.13 and FourPhonon 1.3, with our own scripts for the force constants", "known_error": "In our tests near 300 K, some in PBEsol, crystals that were too anharmonic for this method or had imaginary modes came out at 0.3 to 4 times the measured value."}, "notes": ["Wavevectors q are in the reciprocal axes of the conventional cell.", "The remaining notes are on the crystal's structure and ground state.", "A real form can lie above another if it is made at high pressure or temperature. DFT can also misrank two forms, as r²SCAN puts rutile above anatase, and hcp Co above bcc."], "caution": "Some of these results are doubtful; see the notes after them.", "structure": {"cell": {"a": 4.002, "c": 13.279}, "sites": [["Ba", "2a", 0, 0, 0], ["Zn", "4d", 0, 0.5, 0.25], ["P", "4e", 0, 0, 0.3586]], "relaxed_in": "r²SCAN", "starting_structure": "a measured one from the Crystallography Open Database"}, "values": {"conductivity_W_per_m_K": null}, "ground_state": {"method": "r²SCAN", "program": "dft", "energy_above_hull_meV_per_atom": 25, "magnetic_order": "none"}, "notes_on_the_results": {"notes": ["The conductivity isn't settled, since in displacements as large as thermal motion's at 600 K the cubic forces are 31.9% of the harmonic ones, and we trust force constants of the lattice at rest only up to 30%. Its phonons' widths are on average 6.7% of their frequencies. The fitted force constants give no imaginary phonon.", "The solution itself came to 1.51 W/(m K), as a mean over directions. That and the figures below may be far off, and count as no values. In our tests, crystals that were too anharmonic mostly came out at 0.4 to 0.9 times their measured conductivities, but CuI at 4 times. The force constants were fitted to the forces in 102 randomly displaced supercells, without the long-range forces of Born charges, for which the crystal's gap in r²SCAN is too narrow.", "By direction, the solution came to 1.67 W/(m K) in the plane of a and b, and 1.20 along c.", "The heat capacity is 1.92 MJ/(m³ K). In displacements as large as classical thermal motion's, the cubic forces are 32% of the harmonic ones. The strongest bonds set that figure, which says little of a loosely held atom. Over all the modes, most of which carry little heat, the phonons' widths are on average 6.7% of their frequencies. Four-phonon collisions make 25% of the scattering of those that carry the heat.", "Half of the heat is carried by phonons below 53 cm⁻¹, and nine tenths below 136, in a spectrum that reaches 316 and whose widest gap runs from 164 to 198. Half is carried by free paths of over 5.9 nm, in modes that hold 1.8% of the heat capacity. Half is carried by phonons that are faster than 2.1 km/s, and half by those that live longer than 3.1 ps. These medians follow whichever modes still carry the heat, so more scattering can raise them.", "By frequency, in steps of 50 cm⁻¹ from zero, the shares of the heat are 46, 36, 10, 1, 3 and 5%. By branch, counted from the lowest at each wavevector, the first 6 carry 10, 29, 30, 6, 7 and 4%, and the other 9 together 14%.", "These are the 8 modes with the largest shares of the heat on this mesh of 2,890 wavevectors, each with its number of equivalent wavevectors, its frequency, speed and lifetime, and their joint share: branch 3 at q = (0, 0, 1/5), ×2, 23 cm⁻¹, 4.6 km/s, 80 ps, 6.3%; branch 3 at q = (1/17, 0, 0), ×4, 25 cm⁻¹, 5.0 km/s, 34 ps, 6.1%; branch 2 at q = (1/17, 0, 1/5), ×8, 20 cm⁻¹, 2.8 km/s, 46 ps, 4.7%; branch 3 at q = (1/17, 0, 1/5), ×8, 30 cm⁻¹, 4.2 km/s, 7.5 ps, 1.7%; branch 1 at q = (1/17, 1/17, 1/5), ×8, 22 cm⁻¹, 2.6 km/s, 19 ps, 1.4%; branch 2 at q = (1/17, 1/17, 0), ×4, 22 cm⁻¹, 3.0 km/s, 24 ps, 1.4%; branch 2 at q = (1/17, 0, 0), ×4, 11 cm⁻¹, 2.1 km/s, 42 ps, 1.4%; branch 3 at q = (2/17, 1/17, 1/5), ×16, 52 cm⁻¹, 4.0 km/s, 4.2 ps, 1.3%. The modes nearest Γ also stand for the longer waves that the mesh misses, so their shares, and those of the lowest frequencies, depend on the mesh. The four-phonon rates are sampled at random, so the lifetime and share of a mode that is scattered mostly that way can be far off.", "It would be 34% higher without four-phonon scattering, the same with one isotope of each element, and 1% lower by relaxation times, which treat every collision as resisting the flow. Tunnelling between modes gives 10% of it, or 0.16 W/(m K), which is left out of the shares of the heat above. Our own correction for the longest sound waves, which phono3py's mesh samples poorly, gives 10% of the conductivity. In grains of 100 nm, whose walls scatter every phonon, it is 1.23 W/(m K), or 81% as much. Of the heat in those grains, tunnelling aside, half is carried below 66 cm⁻¹ and nine tenths below 158, and the lowest three branches carry 62%. With the bulk crystal's tunnelling, the conductivity within such a grain is 1.45 W/(m K) along a, 1.45 along b and 0.81 along c. Tunnelling isn't calculated again for the mean values without four-phonon scattering, with one isotope of each element and in grains, but is held at 0.16 W/(m K).", "By the fitted force constants, the lowest optical mode at Γ is 66 cm⁻¹, moving the atoms mostly perpendicular to c, with 58% of its kinetic energy on Ba and 35% on Zn; and the lowest mode of the waves that double the cell, at q = (1/2, 0, 1/2), is 42 cm⁻¹, moving the atoms mostly perpendicular to c, with 100% of its kinetic energy on Ba.", "At 600 K its phonons are strongly damped. Heat then also shifts their frequencies, which is left out, and can change the value by a third or more.", "A separate calculation of its harmonic spectrum, by frozen waves, found no imaginary mode at its own wavevectors.", "The remaining notes are on the crystal's structure and ground state.", "The crystal lies 25 meV per atom above another structure of this formula, one built by analogy with a form of BaZn₂As₂, in space group Pnma.", "In r²SCAN, a gap as narrow as this crystal's is often half the real one, or less."]}, "run_times": {"this_property": ["Drawing of randomly displaced supercells: 1 s on 4 vCPUs (Intel Xeon).", "r²SCAN single point, 106 runs: from 7 s (20 atoms, 45 k-points) to 44 s (30 atoms, 80 k-points) on 16 vCPUs, summing to 26 min.", "phono3py and FourPhonon, phonon Boltzmann transport with three-phonon scattering and randomly sampled four-phonon processes, after a fit of force constants to given forces (5 atoms, 2,890 three-phonon q-points): 2.8 min on 16 vCPUs (AMD EPYC).", "Together these used 7.8 vCPU-hours."]}}